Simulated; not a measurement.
{"formula": "Ra3Yb4O9", "space_group": "R32", "property": "relaxed structure and formation energy", "method": {"name": "r²SCAN", "program": "our DFT code", "known_error": "On oxides and halides in our tests, it missed measured formation enthalpies by 0.07 eV per atom and volumes by 1% on average."}, "notes": ["A learned potential took the relaxation's first steps, and DFT finished it. No distortion of lower symmetry was looked for, except any that an order of spins or orbitals brings, so the crystal may be unstable against one.", "The values with spin–orbit coupling rest on a further run, with no atom moved and the spins started along c. All the others leave it out. In our tests on six compounds, our DFT code and VASP differed by 0.01 eV per atom on average in the coupling's effect on the formation energy.", "The hull is built from a list of measured and predicted phases of these elements, in the same method. Most of those were relaxed by a learned potential and then loosely by DFT, which in a few left the potential's cell as it was.", "A label such as Ra1 counts that element's sites, in the structure's order.", "The formation energy is relative to bcc Ra, fcc Yb and O₂ molecules.", "Nearly all the compounds of Ra from which the hull is built are copies of like elements' compounds, so a missing competing phase is likelier than usual.", "r²SCAN binds trivalent Yb too weakly, by about 0.6 eV for each Yb atom beyond its usual error, and divalent YbCl₂ by 0.4, in our tests against measurement. It also puts Yb's filled 4f levels too high, which narrows the gap of a compound of divalent Yb or closes it.", "Radium has no stable isotope, so this crystal is radioactive.", "Beside the open 4f shell of trivalent Ce, Eu or Yb, the gap in r²SCAN usually opens at the 4f levels, and was 4 to 8 times too narrow in our tests on five oxides.", "r²SCAN can choose the wrong magnetic order, or give one to a crystal that really has none."], "caution": "Some of these results are doubtful; see the notes after them.", "structure": {"cell": {"a": 6.077, "c": 25.164}, "sites": [["Ra", "3a", 0, 0, 0], ["Ra", "6c", 0, 0, 0.4199], ["Yb", "6c", 0, 0, 0.1579], ["Yb", "6c", 0, 0, 0.2816], ["O", "9d", 0.4932, 0, 0], ["O", "18f", 0.0117, 0.5107, 0.4437]], "relaxed_in": "r²SCAN", "before_relaxation": {"source": "a guess, made by putting other elements into another crystal's structure, with its cell estimated from like compounds, by learned potentials and a fit to DFT's volumes", "space_group": "R32", "cell": {"a": 6.111, "c": 25.344}, "sites": [["Ra", "3a", 0, 0, 0], ["Ra", "6c", 0, 0, 0.4181], ["Yb", "6c", 0, 0, 0.1571], ["Yb", "6c", 0, 0, 0.2819], ["O", "9d", 0.5564, 0, 0], ["O", "18f", 0.0127, 0.4542, 0.4437]]}}, "values": {"formation_energy_eV_per_atom": -3.162, "energy_above_hull_meV_per_atom": 0, "cohesive_energy_eV_per_atom": 5.54, "band_gap_eV": 0.41, "gap_is_direct": false, "least_direct_gap_eV": 0.49, "density_g_per_cm3": 9.37, "volume_Å3_per_atom": 16.77, "magnetic_order": "ferromagnetic", "kind_of_order_is_decided_in_this_method": false, "net_moment_μB_per_formula_unit": 4.0, "formation_energy_with_spin_orbit_eV_per_atom": -3.194, "band_gap_with_spin_orbit_eV": 0.31, "dimensions_of_bonding": 3, "is_polar": false, "nearest_neighbours_Å": {"Yb–O": 2.17, "Ra–O": 2.8}, "neighbours": {"Ra1": "12 O (3 at 3.00, 3 at 3.08 and 6 at 3.32 Å) [RaO₁₂ cuboctahedron]", "Ra2": "9 O (3 at 2.80, 3 at 3.07 and 3 at 3.13 Å)", "Yb1": "6 O (3 at 2.17 and 3 at 2.35 Å) [YbO₆ trigonal prism]", "Yb2": "6 O (3 at 2.18 and 3 at 2.25 Å) [YbO₆ octahedron, angles 81 to 95°]", "O1": "2 Yb at 2.18 Å (178° apart) and 4 Ra (2 at 2.80, 1 at 3.00 and 1 at 3.08 Å)", "O2": "3 Yb (1 at 2.17, 1 at 2.25 and 1 at 2.35 Å) and 3 Ra (1 at 3.07, 1 at 3.13 and 1 at 3.32 Å)"}, "shortest_distances_of_other_pairs_Å": {"Yb–Yb": 3.11, "Ra–Yb": 3.48}, "lowest_mixture_of_other_formulas": [{"formula": "Ra2Yb2O5", "space_group": "Pbam", "share_of_atoms": 0.844, "formation_energy_eV_per_atom": -3.064, "structure_is_by_analogy": true}, {"formula": "Yb2O3", "space_group": "Ia-3", "share_of_atoms": 0.156, "formation_energy_eV_per_atom": -3.469, "structure_is_from": "the Materials Project"}], "energy_above_that_mixture_meV_per_atom": -35}, "notes_on_the_results": {"notes": ["The crystal's structure is within 0.1 Å of space group R-3m.", "Through its 12 O, Ra1 shares faces with 6 Ra and 8 Yb, and corners with 6 Ra and 6 Yb. Through its 9 O, Ra2 shares faces with 3 Ra and 4 Yb, edges with 6 Yb, and corners with 9 Ra. Through its 6 O, Yb1 shares faces with 1 Ra and 1 Yb, edges with 6 Ra and 3 Yb, and corners with 3 Ra and 3 Yb (Yb–O–Yb 172°). Through its 6 O, Yb2 shares faces with 7 Ra and 1 Yb, and corners with 6 Yb (Yb–O–Yb 172 to 178°).", "Another structure of this formula, one built by analogy with a form of Ba₃Yb₄O₉, in space group R-3, lies 3 meV per atom below the crystal, which counts as a tie, and has nearly the same volume.", "The magnetic order is undecided, since the lowest states are too close to rank with confidence.", "A distortion to a lower symmetry shifts atoms by up to 0.03 Å, which is averaged out in the structure that is given. Before that averaging, Yb1 has 6 O at 2.17 to 2.37 Å.", "The band gap is indirect, from Γ to the zone-boundary point k = (0, 0.5, 1). Both edges of the gap belong to the minority spin. The least direct gap within one spin lies at a point near k = (0.01, 0.11, 0.12). Here k is in the reciprocal axes of the conventional cell.", "Spin–orbit coupling changes the gap by at most a third, and on average narrows the direct gaps by under a third of the least one, so the bands are taken not to be inverted by it."]}, "run_times": {"relaxation_and_ground_state": ["The learned potential PET-MAD, first guess at the structure, which DFT may not use (16 atoms): 10 s on 4 vCPUs (AMD EPYC).", "Our DFT code, r²SCAN single point, 13 runs (16 atoms): from 1.8 min (108 k-points, light settings) to 13 min (49 k-points, spin-polarised, light settings) on 4 vCPUs (Intel Xeon), summing to 79 min.", "Our DFT code, r²SCAN single point, 27 runs (spin-polarised): from 53 s (16 atoms, 48 k-points, light settings) to 41 min (32 atoms, 72 k-points) on 16 vCPUs, summing to 5.1 h.", "Our DFT code, r²SCAN single point (32 atoms, 72 k-points, spin-polarised): 38 min on 32 vCPUs (Intel Xeon).", "Our DFT code, r²SCAN relaxation, with its SCF unconverged, 14 runs (spin-polarised): from 95 s (16 atoms, 75 k-points) to 48 min (32 atoms, 100 k-points) on 16 vCPUs, summing to 2.7 h.", "Our DFT code, r²SCAN relaxation, 9 runs (spin-polarised): from 11 min (16 atoms, 196 k-points, 9 steps) to 4.0 h (32 atoms, 36 k-points, 29 steps) on 16 vCPUs, summing to 11 h.", "Our DFT code, r²SCAN relaxation, 6 runs (32 atoms, spin-polarised): from 20 min (100 k-points, 2 steps) to 75 min (72 k-points, 9 steps) on 32 vCPUs (Intel Xeon), summing to 4.5 h.", "Our DFT code, r²SCAN relaxation, unconverged, 2 runs (spin-polarised, 30 steps): 74 min (16 atoms, 75 k-points) and 4.2 h (32 atoms, 36 k-points) on 16 vCPUs (Intel Xeon).", "Our DFT code, r²SCAN single point, with its SCF unconverged (16 atoms, 144 k-points, spin-polarised): 3.5 min on 16 vCPUs (AMD EPYC).", "Our DFT code, r²SCAN single point with band energies, 4 runs (16 atoms, spin-polarised): from 3.6 min (48 k-points, bands at 14 k-points) to 17 min (144 k-points, bands at 158 k-points) on 16 vCPUs (Intel Xeon), summing to 48 min.", "Our DFT code, r²SCAN+SOC single point with band energies, 2 runs (16 atoms, 48 k-points): 34 min (bands at 14 k-points) and 44 min (with a search for the band edges over many further k-points) on 16 vCPUs (Intel Xeon).", "Together these used 593 vCPU-hours."]}}